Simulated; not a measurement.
{"formula": "Zn3InAlSe6", "space_group": "R3", "property": "electronic permittivity and Born charges", "method": {"name": "HSE06 perturbation theory, with the ions held, on the structure from r²SCAN+rVV10", "program": "dft", "known_error": "In our tests of HSE06 on 19 crystals without moments, the electronic permittivity was typically 2% from the measured one, and at worst 35% too low."}, "notes": ["Those differ slightly, which adds to the error of any difference between the runs, and can by itself fail a check.", "The indices and the reflectance, at normal incidence, hold well below the gap and above the vibrations, and the polarisability is by Clausius and Mossotti's relation. A single permittivity is a mean over directions, and the single index and the reflectance follow from the mean electronic permittivity. The principal indices are listed lowest first, and the birefringence is their spread.", "Tensors have x along a and y in the plane of a and b, and a Born tensor is that of the atom at its site's listed position, with a row for each direction of the field. An element's sites are numbered in the structure's order.", "The structure's stability wasn't tested in HSE06.", "The remaining notes are on the crystal's structure and ground state.", "The gap in r²SCAN+rVV10 is typically 20 to 30% too narrow, by our tests."], "structure": {"cell": {"a": 6.89, "c": 19.522}, "sites": [["Zn", "9b", 0.0061, 0.3109, 0], ["In", "3a", 0, 0, 0.5004], ["Al", "3a", 0, 0, 0.1647], ["Se", "3a", 0, 0, 0.2904], ["Se", "3a", 0, 0, 0.6331], ["Se", "3a", 0, 0, 0.9451], ["Se", "9b", 0.0075, 0.3601, 0.4586]], "relaxed_in": "r²SCAN+rVV10", "starting_structure": "a calculated one, made by putting other elements into a structure from the Materials Project or the Crystallography Open Database and relaxing it with the learned potential PET-OMat"}, "values": {"electronic_permittivity": 6.02, "refractive_index": 2.45, "principal_refractive_indices": [2.441, 2.441, 2.475], "birefringence": 0.034, "reflectance_below_the_gap": 0.177, "electronic_polarisability_Å3_per_formula_unit": 40.0, "electronic_permittivity_tensor": [[5.96, 0, 0], [0, 5.96, 0], [0, 0, 6.13]], "born_charges_e": [{"site": "Zn", "mean": 2.01, "tensor": [[2.01, -0.05, 0.18], [-0.06, 1.97, 0.06], [0.15, -0.28, 2.04]]}, {"site": "In", "mean": 2.77, "tensor": [[2.7, -0.36, 0], [0.36, 2.7, 0], [0, 0, 2.9]]}, {"site": "Al", "mean": 2.5, "tensor": [[2.41, 0.62, 0], [-0.62, 2.41, 0], [0, 0, 2.67]]}, {"site": "Se1", "mean": -2.08, "tensor": [[-1.94, -0.01, 0], [0.01, -1.94, 0], [0, 0, -2.36]]}, {"site": "Se2", "mean": -2.1, "tensor": [[-2.08, 0.03, 0], [-0.03, -2.08, 0], [0, 0, -2.14]]}, {"site": "Se3", "mean": -1.75, "tensor": [[-2.02, -0.04, 0], [0.04, -2.02, 0], [0, 0, -1.23]]}, {"site": "Se4", "mean": -1.79, "tensor": [[-2.06, 0.4, 0.19], [0.57, -1.31, 0.34], [0.24, 0.31, -1.99]]}]}, "ground_state": {"method": "r²SCAN+rVV10", "program": "dft", "energy_above_hull_meV_per_atom": 20, "magnetic_order": "none"}, "notes_on_the_results": {"notes": ["The field's first k-mesh was too coarse, so HSE06's response is from a finer one."]}, "run_times": {"this_property": ["HSE06 single point (11 atoms, 16 k-points): 16 s on 16 vCPUs (AMD EPYC).", "HSE06 DFPT permittivity and Born charges with their ground state (11 atoms, 16 k-points): 7.4 min on 16 vCPUs (AMD EPYC).", "r²SCAN DFPT permittivity and Born charges with their ground state (11 atoms, 16 k-points): 2.4 min on 4 vCPUs (AMD EPYC).", "r²SCAN DFPT permittivity and Born charges with their ground state (11 atoms, 4×4×4 k-mesh, 6×6×6 k-mesh for the density and further k-points of its own for the field's response): 3.4 min on 4 vCPUs (Intel Xeon 6975P-C).", "HSE06 DFPT permittivity and Born charges with their ground state (11 atoms, 4×4×4 k-mesh, further k-points of its own for the field's response): 4.6 min on 32 vCPUs (AMD EPYC).", "Together these used 4.9 vCPU-hours."]}}